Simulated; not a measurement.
{"formula": "Ba2CeCdS5", "space_group": "Cmc2_1", "property": "orbital make-up of the electronic states", "method": {"name": "r²SCAN+rVV10, with Löwdin's projections of the states", "program": "our DFT code", "known_error": "In our tests on 61 crystals, our DFT code and VASP agreed within 0.05 eV on a centre and 1 point on a share nine times in ten, but another choice of orbitals often changes a share by 10 to 60% of itself, and typically moves a centre by 0.1 eV, or by 0.3 for an early metal's d and 0.7 for a metal's p."}, "notes": ["Our DFT code projects the states on free atoms' orbitals, made orthogonal by Löwdin's method, and our own script averages over energy, so counts and shares are approximate.", "A shell's centre is the mean energy of the middle 80% of its filled states, over all its element's atoms, and its marks are the means around their 10% and 90% points. Its count includes its share of the bonds, so a formally empty shell has one too.", "In our tests against measurement (in arXiv:1505.05245 and arXiv:2007.11150), r²SCAN put the d states of Zn and Cd 1.6 to 3.2 eV too high.", "Energies are from the valence-band top, and states are counted down to −12 eV, or −17 for Ba 5p, Ce 5d, Cd 4d and S 3p. A shell may have gaps between its marks, so its centre is a mean and needn't be a level. Weight in a distant band can pull a mark far out, and the centre too.", "The shares of the highest filled and the lowest empty state are means over any states that are degenerate with them. Those within 0.3 eV can differ, since a flatter band nearby can outweigh that state.", "The rest of the states lies in shells that aren't named, such as most elements' outer s, or in no orbital, as between the atoms. Most metals' empty p shells aren't projected on, so their neighbours' counts and shares take in part of that weight.", "The empty d shell of Ba is projected on for the shares, and not for the counts.", "The d shells of Ba and Ce are wide enough to take in part of the neighbours' states, so their weight in the filled states can be too high.", "These states are calculated without spin–orbit coupling, which would split Ba 5p and Ce 4f.", "The remaining notes are on the crystal's structure and ground state.", "r²SCAN leaves the 4f electron of trivalent Ce at the Fermi level, which can make an insulator a metal. A partly filled 4f shell has several states in r²SCAN, and a calculation can end in one that is up to 0.1 eV per atom above the lowest."], "caution": "The crystal's structure or ground state is in some doubt; see the notes after the results.", "values": {"filled_shells": {"Ba 5p": {"electrons_per_atom": 6.0, "centre_eV": -11.64, "lower_mark_eV": -12.4, "upper_mark_eV": -10.5}, "Ce 5d": {"electrons_per_atom": 2.2, "centre_eV": null, "lower_mark_eV": null, "upper_mark_eV": -1.1}, "Ce 4f": {"electrons_per_atom": 1.0, "centre_eV": -0.85, "lower_mark_eV": -1.8, "upper_mark_eV": -0.3}, "Cd 4d": {"electrons_per_atom": 10.0, "centre_eV": -7.42, "lower_mark_eV": -7.7, "upper_mark_eV": -7.2}, "S 3p": {"electrons_per_atom": 5.0, "centre_eV": -1.42, "lower_mark_eV": -2.9, "upper_mark_eV": -0.4}}, "shares_within_0.3_eV_of_the_valence_band_top_percent": {"S 3p": 83, "Ce 4f": 7, "Ba 5d": 4, "Cd 4d": 2, "Ce 5d": 1, "the rest": 3}, "shares_within_0.3_eV_of_the_conduction_band_bottom_percent": {"Ce 4f": 97, "S 3p": 2, "Ba 5d": 1, "Ce 5d": 1}, "shares_of_the_highest_filled_state_percent": {"S 3p": 83, "Ce 4f": 6, "Ba 5d": 5, "Cd 4d": 3, "the rest": 2}, "shares_of_the_lowest_empty_state_percent": {"Ce 4f": 99, "S 3p": 1}}, "structure": {"cell": {"a": 4.214, "b": 17.79, "c": 12.829}, "sites": [["Ba", "4a", 0, 0.1086, 0], ["Ba", "4a", 0, 0.1278, 0.3772], ["Ce", "4a", 0, 0.2086, 0.6738], ["Cd", "4a", 0, 0.4596, 0.2336], ["S", "4a", 0, 0.0568, 0.6294], ["S", "4a", 0, 0.2866, 0.0357], ["S", "4a", 0, 0.3082, 0.3135], ["S", "4a", 0, 0.3575, 0.6849], ["S", "4a", 0, 0.4959, 0.914]], "relaxed_in": "r²SCAN+rVV10", "starting_structure": "a calculated one from the Alexandria database"}, "ground_state": {"method": "r²SCAN+rVV10", "program": "our DFT code", "energy_above_hull_meV_per_atom": 6, "magnetic_order": "none"}, "notes_on_the_results": {"notes": ["Part of Ce 5d lies far down, among the s bands, which pull its lower mark down to −11.5 eV, and can pull its centre too, which comes out at −3.35 eV, so neither is given as a value.", "The highest energy at which Ba 5p holds most of the states is −11.36 eV, with no empty range between that and the next filled states.", "The remaining notes are on the crystal's structure and ground state.", "At its size, the gap in r²SCAN+rVV10 is typically 20 to 40% too narrow, by our tests, and can be under half the real one.", "Its Ce comes out tetravalent, with no moment, which is doubtful in a compound without N, O, F or Cl: in our tests Ce was trivalent in all 30 such compounds that had a gap and a measured structure, though most of their formulas ask for that. So the real crystal, if it exists, may have moments on Ce, and then a narrower gap or none, whatever the method's usual error."]}, "run_times": {"this_property": ["Our DFT code, r²SCAN+rVV10 single point with density of states, 2 runs (18 atoms, 108 k-points, 980-point k-mesh for the density of states): 1.7 to 5.7 min each on 16 vCPUs.", "Of these, the runs added for the analysis of the shells (methods run: r²SCAN+rVV10) used 27 vCPU-minutes.", "Of these, the runs added for the analysis of the band edges (methods run: r²SCAN+rVV10) used 91 vCPU-minutes.", "A calculation may also rest on runs that weren't added for it."]}}